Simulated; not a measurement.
{"formula": "Cu2Ge(PO4)2(OH)2·4H2O", "space_group": "P2_1/c", "property": "lattice thermal conductivity", "of": {"temperature_K": 600}, "method": {"name": "the phonons' Boltzmann equation with three-phonon, four-phonon and isotope scattering but none by spins, and wave-like tunnelling between branches, on forces from r²SCAN", "program": "The DFT code, phono3py 4.13 and FourPhonon 1.3, with our own scripts for the force constants", "known_error": "In our tests near 300 K, some in PBEsol, crystals that were too anharmonic for this method or had imaginary modes came out at 0.3 to 4 times the measured value."}, "notes": ["The crystal is taken as perfectly ordered, and any mixing of its elements on one kind of site, as in a solid solution, would usually lower the conductivity, and greatly if their masses differ widely.", "The forces are those of the antiferromagnetic state that was calculated, at 0 K. Heat that the spins carry is left out, and so is their scattering of phonons. That scattering would lower the lattice's part, above all where the spins are disordered. In our test at 300 K, MnF₂, MnO and MnTe, and NiO and Fe₂O₃ with a U, came out at 0.7 to 1.4 times their measured conductivities, but Cr₂O₃ at 3.4 times.", "An element's sites are numbered in the order in which the structure lists them.", "Wavevectors q are in the reciprocal axes of the conventional cell.", "The remaining notes are on the crystal's structure and ground state.", "r²SCAN can choose the wrong magnetic order, or give one to a crystal that really has none."], "caution": "Some of these results are doubtful; see the notes after them.", "values": {"conductivity_W_per_m_K": null}, "structure": {"cell": {"a": 5.088, "b": 8.466, "c": 13.275, "beta": 111.08}, "sites": [["Cu", "4e", 0.0296, 0.0531, 0.2663], ["Ge", "2a", 0, 0, 0], ["H", "4e", 0.0075, 0.1308, 0.4413], ["H", "4e", 0.2661, 0.7355, 0.8861], ["H", "4e", 0.2971, 0.5828, 0.1294], ["H", "4e", 0.353, 0.0418, 0.1689], ["H", "4e", 0.4563, 0.7002, 0.8211], ["P", "4e", 0.3989, 0.173, 0.901], ["O", "4e", 0.0978, 0.5513, 0.1106], ["O", "4e", 0.1506, 0.0665, 0.1427], ["O", "4e", 0.1979, 0.1681, 0.9652], ["O", "4e", 0.2633, 0.6939, 0.8173], ["O", "4e", 0.2965, 0.6485, 0.5173], ["O", "4e", 0.3314, 0.0441, 0.8151], ["O", "4e", 0.3813, 0.1604, 0.354]], "relaxed_in": "r²SCAN", "starting_structure": "a calculated one from the Materials Project"}, "ground_state": {"method": "r²SCAN", "program": "dft", "energy_above_hull_meV_per_atom": 0, "magnetic_order": "antiferromagnetic", "kind_of_order_is_decided_in_this_method": false}, "notes_on_the_results": {"notes": ["The conductivity isn't settled, since the calculation gives its phonons a mean width of 65.9% of their frequencies, counting none as over 100%, which is too wide for the method, whose limit is 8%. That width may be the method's error, since the crystal has stiff bonds, with phonons up to 3773 cm⁻¹, and where such bonds swing, as in a molecular ion, this method can overstate four-phonon scattering. Without four-phonon scattering, whose calculated rates are unsure once they are so high, the mean width would be 6.3%. The fitted force constants give no imaginary phonon.", "The solution itself came to 1.90 W/(m K), as a mean over directions. That and the figures below may be far off, and count as no values. In our tests, crystals that were too anharmonic mostly came out at 0.4 to 0.9 times their measured conductivities, but CuI at 4 times. The force constants were fitted to the forces in 70 randomly displaced supercells, with Born charges found by perturbation theory with PBEsol+U, on the crystal as relaxed in that, with a U of 7 eV on Cu.", "By direction, the solution came to 2.73 W/(m K) along a, 1.13 along b and 1.99 along c, and its principal values are 1.13, 1.84 and 2.73. The lowest lies along b.", "The heat capacity is 3.36 MJ/(m³ K). In displacements as large as classical thermal motion's, the cubic forces are 22% of the harmonic ones. The strongest bonds set that figure, which says little of a loosely held atom. Over all the modes, most of which carry little heat, the phonons' widths are on average 65.9% of their frequencies, and would be 6.3% without four-phonon scattering. Four-phonon collisions make 64% of the scattering of those that carry the heat.", "Half of the heat is carried by phonons below 44 cm⁻¹, and nine tenths below 183, in a spectrum that reaches 3773 and whose widest gap runs from 1681 to 3240. Half is carried by free paths of over 2.4 nm, in modes that hold 0.32% of the heat capacity. Half is carried by phonons that are faster than 2.6 km/s, and half by those that live longer than 1.1 ps. These medians follow whichever modes still carry the heat, so more scattering can raise them. Those figures are of the mean over directions. In the worst one, half of the heat is carried by modes that hold 0.17% of the heat capacity, and the carriers' velocities have a median component that way of 1.6 km/s, and their lifetimes a median of 0.80 ps. In the best, those are 0.32%, 2.1 km/s and 0.82 ps.", "By frequency, in steps of 50 cm⁻¹ from zero, the shares of the heat are 55, 31, 3, 2, 2, 2, 1, 0 and 0%, with 5% above 450. By branch, counted from the lowest at each wavevector, the first 6 carry 32, 32, 9, 5, 4 and 3%, and the other 168 together 16%.", "These are the 8 modes with the largest shares of the heat on this mesh of 63 wavevectors, each with its number of equivalent wavevectors, its frequency, speed and lifetime, and their joint share: branch 2 at q = (0, 0, 1/3), ×2, 30 cm⁻¹, 3.4 km/s, 3.6 ps, 7.7%; branch 2 at q = (1/7, 0, 0), ×2, 32 cm⁻¹, 3.2 km/s, 3.9 ps, 7.4%; branch 1 at q = (1/7, 0, 0), ×2, 29 cm⁻¹, 3.2 km/s, 3.6 ps, 6.8%; branch 1 at q = (1/7, 0, −1/3), ×2, 25 cm⁻¹, 2.5 km/s, 4.5 ps, 5.6%; branch 1 at q = (0, 0, 1/3), ×2, 28 cm⁻¹, 2.8 km/s, 3.7 ps, 5.2%; branch 2 at q = (1/7, 0, −1/3), ×2, 40 cm⁻¹, 3.5 km/s, 1.8 ps, 4.5%; branch 2 at q = (1/7, 1/3, 0), ×4, 50 cm⁻¹, 2.8 km/s, 1.2 ps, 4.0%; branch 1 at q = (1/7, 1/3, 0), ×4, 42 cm⁻¹, 2.6 km/s, 1.2 ps, 3.5%. The modes nearest Γ also stand for the longer waves that the mesh misses, so their shares, and those of the lowest frequencies, depend on the mesh. The four-phonon rates are sampled at random, so the lifetime and share of a mode that is scattered mostly that way can be far off.", "It would be 29% higher without four-phonon scattering, the same with one isotope of each element, and the same by relaxation times. Tunnelling between modes gives 89% of it, or 1.7 W/(m K), which is left out of the shares of the heat above. Our own correction for the longest sound waves, which phono3py's mesh samples poorly, gives 2% of the conductivity. In grains of 100 nm, whose walls scatter every phonon, it is 1.89 W/(m K), or 99% as much. That includes 1.7 W/(m K) of tunnelling, which was calculated again with the walls' scattering added to the modes' widths. Of the heat in those grains, tunnelling aside, half is carried below 46 cm⁻¹ and nine tenths below 195, and the lowest three branches carry 72%. With tunnelling, the conductivity within such a grain is 2.71 W/(m K) along a, 1.12 along b and 1.98 along c. Tunnelling isn't calculated again for the mean values without four-phonon scattering and with one isotope of each element, but is held at 1.7 W/(m K).", "By the fitted force constants, the lowest optical mode at Γ is 64 cm⁻¹, with 49% of its kinetic energy on O (14% on O6), 27% on Cu and 15% on Ge; and the lowest mode of the waves that double the cell, at q = (0, 0, 1/2), is 38 cm⁻¹, moving the atoms mostly along b, with 46% of its kinetic energy on O, 30% on Cu, 12% on P and 10% on Ge. Under 40 cm⁻¹ the fit can be off by tens of cm⁻¹, and can hide a weak instability. A mode can be low because its atoms are heavy, so these shares needn't show which atom is held most loosely.", "At 600 K its phonons are strongly damped. Heat then also shifts their frequencies, which is left out, and can change the value by a third or more. The widths and the four-phonon share may be too high, and the conductivity too low, since the crystal has stiff bonds, with phonons up to 3773 cm⁻¹, and where such bonds swing, as in a molecular ion, this method can overstate four-phonon scattering. Hydrogen's zero-point motion is large, and its effect on the force constants is left out. In our test, r²SCAN gave LiH 1.5 times its measured conductivity, and NaH 3 times a pressed pellet's.", "A separate calculation of its harmonic spectrum, by frozen waves, found no imaginary mode at its own wavevectors.", "The remaining notes are on the crystal's structure and ground state.", "The magnetic order is undecided, since the lowest states are too close to rank with confidence.", "The gap depends on the order: in r²SCAN and on the same k-points, another state, with a net moment of 1.0 μB per formula unit, has a gap that is 0.23 eV narrower.", "Without a U, the gap in r²SCAN of a compound with moments on an open d shell can be several times too narrow."]}, "run_times": {"this_property": ["Drawing of randomly displaced supercells: 10 s on 4 vCPUs (AMD EPYC).", "r²SCAN single point, 74 runs (spin-polarised): from 34 s (290 atoms, 2 k-points) to 2.9 min (290 atoms, 4 k-points) on 16 vCPUs, summing to 75 min.", "PBEsol+U single point, 3 runs (58 atoms, spin-polarised): from 17 s (24 k-points) to 67 s (72 k-points) on 16 vCPUs, summing to 2.0 min.", "PBEsol+U search for the lowest filling of the orbitals (58 atoms, 6 k-points, spin-polarised, light settings): 66 s on 4 vCPUs (Intel Xeon).", "PBEsol+U relaxation (58 atoms, 24 k-points, spin-polarised, 8 steps): 43 s on 16 vCPUs (AMD EPYC).", "PBEsol+U single point with band energies, 2 runs (58 atoms, 72 k-points, spin-polarised): 52 s (bands at 19 k-points) and 85 s (bands at 55 k-points) on 16 vCPUs (AMD EPYC).", "PBEsol+U DFPT permittivity and Born charges with their ground state (58 atoms, 36 k-points, further k-points of its own for the field's response, spin-polarised): 96 s on 16 vCPUs (AMD EPYC).", "phono3py and FourPhonon, phonon Boltzmann transport with three-phonon scattering and randomly sampled four-phonon processes, after a fit of force constants to given forces (58 atoms, 63 three-phonon q-points): 29 min on 32 vCPUs (Intel Xeon).", "Together these used 37 vCPU-hours."]}}